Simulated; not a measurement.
{"subject": "A step of wet etching: the Si–C bond of Si(OH)₃–CH₂SiH₃, attacked in water by H₃PO₄, with 3 further water molecules", "context": "The cluster is a free molecule that stands for one site of SiC or SiCO, with no lattice to hold it. The etchant is met in hot phosphoric acid. Clusters and etchants are crossed systematically, so this needn't be a workable etch, and one step's rate isn't a film's etch rate.", "cluster_smiles": "O[Si:1](O)(O)[CH2:2][SiH3]", "etchant_smiles": "[OH:3]P(O)(O)=O", "numbered_atoms": "1 is the centre, 2 leaves it, and 3 or an atom like it attacks. Protons on N, O, S and halogens are free to move, so the names are of the starting forms.", "total_charge": 0, "method": {"search": "A learned potential (OrbMol-v2), with a correction for the solvent that we fitted to DFT, searched at random for the complexes, intermediates and saddles, with protons passing directly or by way of the other molecules. It kept only paths on which the named etchant breaks the named bond, though a water may bind the centre too, and which leave the cluster's other bonds whole. So an attack by another of the molecules, on another bond or on a capping group may be faster. Most of that search ran on a quicker network that we taught to copy the potential, which then refined the lowest. All structures are closed shells, so no path by way of radicals, or of the solid's own electrons and holes, was searched.", "structures_and_vibrations": "B3LYP-D4 in PySCF, in a C-PCM continuum of water with SMD's radii (but at least 2 Å for metals), then converged the lowest candidates, followed each saddle downhill to both its ends by relaxations in short steps, and gave the vibrations, by differences of its forces. Its basis is def2-SVP on H to F, and def2-TZVP on heavier atoms without the main groups' f functions, with diffuse functions on N, chalcogens and halogens. Every structure, vibration and energy here is from DFT or beyond. ", "energies": "Final energies are single points by PySCF, in the def2-TZVPD basis with density fitting, in SMD's continuum of water at 25 °C, with SMD18's radii for Br and I and at least 2 Å for each metal. Elements past Kr have def2's scalar-relativistic core potentials, and there is no other relativity, no spin–orbit coupling and no counterpoise correction. The second continuum is C-PCM, with 1.2 times the van der Waals radii (1.32 Å for H, and at least 2.4 Å for metals) and no surface tensions. The values in a vacuum are on the same structures. There most ions with two or more negative charges don't bind their last electrons, which only the basis holds in. CCSD(T) is a composite estimate of its basis limit in a vacuum, with ωB97M-V's solvation energy added: Hartree–Fock in quadruple zeta, MP2's correlation extrapolated from triple and quadruple zeta (both by PySCF), and Psi4's DLPNO-CCSD(T) less its local MP2 in triple zeta, with its normal cut-offs, but for a tight one on pairs and looser ones on triples. The bases are jun-cc-pV(n+d)Z for H, B to F and Al to Cl, cc-pwCVnZ for the d block, and aug-cc-pwCVnZ less its highest diffuse shell for the heavier p block, with core potentials from Cu on. The d block's outer cores and the heavier p block's d shells are correlated, and other cores are frozen. On 14 small reactions of ours, the local approximation was 0.014 eV (0.6% of their mean size) from canonical CCSD(T) on average, and at most 0.04 eV (3%), and bound every complex a little too weakly.", "charges_and_bond_orders": "Charges, Wiberg's bond orders (both in intrinsic atomic orbitals) and frontier levels are ωB97M-V's in SMD. Atoms are numbered by their lines in that point's own structure, and angles are in degrees.", "free_energies": "A free energy adds to each method's energy the zero-point and thermal terms of a rigid rotor and harmonic oscillator, with Grimme's free-rotor entropy for soft modes, at 1 mol/L. Each state is the lowest arrangement that was found for it, with no symmetry number or entropy of conformers, so values are for one bond. Changes of conformer and of hydrogen bonds, the moves of protons away from an intermediate's centre or within the reactants' and products' complexes, and a metal's uptake of water are all taken to be fast.", "barriers_and_rates": "The barrier is the largest rise in free energy along the path, from the separate reactants, their complex, or any intermediate that is reached before that rise's top. B3LYP-D4, with estimated thermal terms, judges which minima off the path are so reached. But where such a minimum seemed deep enough to raise the barrier, and its way in lay within about 30 kJ/mol of that top, ωB97M-V at 25 °C settles it for all methods. Every method's barrier is along the path that is lowest by ωB97M-V, which needn't be its own lowest. Rates are Eyring's, with no tunnelling or recrossing. The continuum is that of pure water at 25 °C at every temperature, which is a rough stand-in for a hot or concentrated bath, and its own entropy is counted in the energy. Bringing molecules together costs a gas's entropy here, so a barrier from the separate reactants probably grows too fast with temperature, by roughly 15 kJ/mol in 100 K, and these rates give no reliable activation energy."}, "known_errors": "These calculations missed their check against measurements, in every method. On 31 measured rates of molecules in water, ωB97M-V's barriers are 13 kJ/mol (17%) off on average, which is over a hundredfold in rate. It orders 49 of 53 clearly different pairs of molecules' rates rightly, but its differences are about as far off as the measured ones are large. Against 19 etch rates of Si, Ge and their compounds, each taken as one site's barrier, it's 27 kJ/mol (30%) off, and orders only 16 of 21 clear pairs rightly, so it doesn't predict selectivities. Its 22 activation energies are 30 kJ/mol (51%) too low on average. No molecule tested an oxidation, fluoride's attack on Si, or any bond of Si or Ge but Si–O, and nothing tested HfO₂, ZrO₂, a low-k film or any III–V compound but AlN. In our own tests, three new searches in place of the one, with an earlier and less thorough way of following them up, moved 102 barriers by 4 kJ/mol (6%) on average, 13 of them by over 10, and by at most 26. Converging and vibrating the structures again in a triple-zeta basis on every atom moved 21 smaller cases' barriers by 1.2 kJ/mol (1.4%) on average, and by at most 4. The forces leave out the grid's response. Adding it, on a finer grid, moved 34 structures' free energies by 0.3 kJ/mol on average (0.4% of a typical barrier), and by at most 3.", "separate_reactants": {"about": "The zero of every level is the cluster alone at 1 mol/L, and the etchant together with its waters at 1 mol/L, each in the continuum.", "cluster": {"centre": "Si2", "centre's_charge": 1.86, "centre's_neighbours": [{"atoms": "Si2–C5", "group": "CH₂(Si), which leaves", "length_ang": 1.842, "bond_order": 0.78, "charge": -1.14}, {"atoms": "Si2–O1", "group": "OH", "length_ang": 1.65, "bond_order": 0.75, "charge": -0.92, "hydrogen_bonds_accepted": 0, "angle_from_the_leaving_atom": 107}, {"atoms": "Si2–O3", "group": "OH", "length_ang": 1.645, "bond_order": 0.75, "charge": -0.92, "hydrogen_bonds_accepted": 0, "angle_from_the_leaving_atom": 108}, {"atoms": "Si2–O4", "group": "OH", "length_ang": 1.652, "bond_order": 0.75, "charge": -0.91, "hydrogen_bonds_accepted": 0, "angle_from_the_leaving_atom": 115}], "highest_filled_eV": -10.857, "lowest_empty_eV": 0.716}, "etchant_with_its_waters": {"molecules": "H₃PO₄ + 3 H₂O", "highest_filled_eV": -11.023, "imaginary_modes_counted_as_real_per_cm": ["14i"]}}, "mechanism": "dissociative: the bond breaks before the new group binds", "lowest_path_found": [{"point": "the reactants' complex", "molecules": "Si₂CH₈O₃ + H₃PO₄ + 3 H₂O", "free_energy_at_25_C_kJ_per_mol": {"ωB97M-V": 24.7, "PBE0-D3(BJ)": 17.5, "r²SCAN-D4": 16.5, "LC-ωPBE-D3(BJ)": 26.2, "ωB97M-V in C-PCM": 25.4}, "energy_without_thermal_terms_by_ωB97M-V_kJ_per_mol": -50.5, "centre": "Si2", "centre's_charge": 1.83, "centre's_neighbours": [{"atoms": "Si2–C5", "group": "CH₂(Si), which leaves", "length_ang": 1.84, "bond_order": 0.8, "charge": -1.13}, {"atoms": "Si2–O1", "group": "OH", "length_ang": 1.653, "bond_order": 0.74, "charge": -0.9, "hydrogen_bonds_accepted": 1, "angle_from_the_leaving_atom": 115}, {"atoms": "Si2–O3", "group": "OH", "length_ang": 1.643, "bond_order": 0.77, "charge": -0.91, "hydrogen_bonds_accepted": 0, "angle_from_the_leaving_atom": 108}, {"atoms": "Si2–O4", "group": "OH", "length_ang": 1.656, "bond_order": 0.72, "charge": -0.89, "hydrogen_bonds_accepted": 1, "angle_from_the_leaving_atom": 107}]}, {"point": "saddle 1", "what": "Between the two ends of its descents, H24 moves from O9 to C5.", "unstable_mode_per_cm": "1024i", "that_mode_mostly_changes": ["O9–H24", "C5–H24"], "free_energy_at_25_C_kJ_per_mol": {"ωB97M-V": 147.2, "PBE0-D3(BJ)": 133.1, "r²SCAN-D4": 125.3, "LC-ωPBE-D3(BJ)": 142.6, "ωB97M-V in C-PCM": 147.7}, "energy_without_thermal_terms_by_ωB97M-V_kJ_per_mol": 89.8, "note": "By ωB97M-V, with the thermal terms, it lies under a neighbouring minimum, and so is no barrier from that side.", "centre": "Si2", "centre's_charge": 1.91, "centre's_neighbours": [{"atoms": "Si2–C5", "group": "CH₃(Si), which leaves", "length_ang": 1.94, "bond_order": 0.52, "charge": -1.12}, {"atoms": "Si2–O1", "group": "OH", "length_ang": 1.632, "bond_order": 0.77, "charge": -0.9, "hydrogen_bonds_accepted": 0, "angle_from_the_leaving_atom": 106}, {"atoms": "Si2–O3", "group": "OH", "length_ang": 1.617, "bond_order": 0.82, "charge": -0.93, "hydrogen_bonds_accepted": 0, "angle_from_the_leaving_atom": 109}, {"atoms": "Si2–O4", "group": "OH", "length_ang": 1.617, "bond_order": 0.8, "charge": -0.92, "hydrogen_bonds_accepted": 0, "angle_from_the_leaving_atom": 110}], "other_changing_bonds": [{"atoms": "C5–H24", "length_ang": 1.312, "bond_order": 0.47}, {"atoms": "O9–H24", "length_ang": 1.326, "bond_order": 0.3}]}, {"point": "intermediate 1", "what": "an intermediate with the bond whole", "molecules": "Si₂CH₉O₃⁺ + H₂PO₄⁻ + 3 H₂O", "free_energy_at_25_C_kJ_per_mol": {"ωB97M-V": 147.5, "PBE0-D3(BJ)": 136.6, "r²SCAN-D4": 127.8, "LC-ωPBE-D3(BJ)": 148.3, "ωB97M-V in C-PCM": 145.9}, "energy_without_thermal_terms_by_ωB97M-V_kJ_per_mol": 77.7, "centre": "Si2", "centre's_charge": 1.95, "centre's_neighbours": [{"atoms": "Si2–C5", "group": "CH₃(Si), which leaves", "length_ang": 2.026, "bond_order": 0.39, "charge": -1.04}, {"atoms": "Si2–O1", "group": "OH", "length_ang": 1.6, "bond_order": 0.85, "charge": -0.93, "hydrogen_bonds_accepted": 0, "angle_from_the_leaving_atom": 106}, {"atoms": "Si2–O3", "group": "OH", "length_ang": 1.604, "bond_order": 0.84, "charge": -0.92, "hydrogen_bonds_accepted": 0, "angle_from_the_leaving_atom": 106}, {"atoms": "Si2–O4", "group": "OH", "length_ang": 1.62, "bond_order": 0.8, "charge": -0.89, "hydrogen_bonds_accepted": 0, "angle_from_the_leaving_atom": 106}]}, {"point": "saddle 2", "what": "Between the two ends of its descents, Si2–C5 breaks and H17 moves from O4 to O11.", "unstable_mode_per_cm": "637i", "that_mode_mostly_changes": ["O11–H17", "O4–H17"], "free_energy_at_25_C_kJ_per_mol": {"ωB97M-V": 135.0, "PBE0-D3(BJ)": 126.4, "r²SCAN-D4": 114.8, "LC-ωPBE-D3(BJ)": 139.1, "ωB97M-V in C-PCM": 128.3}, "energy_without_thermal_terms_by_ωB97M-V_kJ_per_mol": 96.1, "note": "By ωB97M-V, with the thermal terms, it lies under a neighbouring minimum, and so is no barrier from that side.", "centre": "Si2", "centre's_charge": 1.96, "centre's_neighbours": [{"atoms": "Si2–C5", "group": "CH₃(Si), which leaves", "length_ang": 2.887, "bond_order": 0.05, "charge": -0.9}, {"atoms": "Si2–O1", "group": "OH", "length_ang": 1.574, "bond_order": 0.95, "charge": -0.89, "hydrogen_bonds_accepted": 0, "angle_from_the_leaving_atom": 96}, {"atoms": "Si2–O3", "group": "OH", "length_ang": 1.586, "bond_order": 0.91, "charge": -0.9, "hydrogen_bonds_accepted": 0, "angle_from_the_leaving_atom": 90}, {"atoms": "Si2–O4", "group": "OH", "length_ang": 1.558, "bond_order": 1.05, "charge": -0.96, "hydrogen_bonds_accepted": 0, "angle_from_the_leaving_atom": 93}], "other_changing_bonds": [{"atoms": "O4–H17", "length_ang": 1.187, "bond_order": 0.42}, {"atoms": "O11–H17", "length_ang": 1.226, "bond_order": 0.4}], "other_imaginary_modes_counted_as_real_per_cm": ["42i"]}, {"point": "intermediate 2", "what": "an intermediate with the bond broken and nothing in its place", "molecules": "H₃PO₄ + SiH₂O₃ + SiCH₆ + 3 H₂O", "free_energy_at_25_C_kJ_per_mol": {"ωB97M-V": 127.2, "PBE0-D3(BJ)": 116.9, "r²SCAN-D4": 103.5, "LC-ωPBE-D3(BJ)": 132.3, "ωB97M-V in C-PCM": 124.2}, "energy_without_thermal_terms_by_ωB97M-V_kJ_per_mol": 64.1, "centre": "Si2", "centre's_charge": 1.87, "centre's_neighbours": [{"atoms": "Si2–C5", "group": "CH₃(Si), which leaves", "length_ang": 4.202, "bond_order": 0, "charge": -0.89}, {"atoms": "Si2–O1", "group": "OH", "length_ang": 1.599, "bond_order": 0.86, "charge": -0.92, "hydrogen_bonds_accepted": 0, "angle_from_the_leaving_atom": 73}, {"atoms": "Si2–O3", "group": "OH", "length_ang": 1.606, "bond_order": 0.84, "charge": -0.91, "hydrogen_bonds_accepted": 0, "angle_from_the_leaving_atom": 110}, {"atoms": "Si2–O4", "group": "O", "length_ang": 1.56, "bond_order": 1.05, "charge": -1.02, "hydrogen_bonds_accepted": 2, "angle_from_the_leaving_atom": 109}]}, {"point": "saddle 3", "what": "Between the two ends of its descents, H25 moves from O10 to O4.", "unstable_mode_per_cm": "621i", "that_mode_mostly_changes": ["O10–H25", "O4–H25"], "free_energy_at_25_C_kJ_per_mol": {"ωB97M-V": 124.3, "PBE0-D3(BJ)": 113.2, "r²SCAN-D4": 98.2, "LC-ωPBE-D3(BJ)": 128.7, "ωB97M-V in C-PCM": 122.3}, "energy_without_thermal_terms_by_ωB97M-V_kJ_per_mol": 67.9, "note": "By ωB97M-V, with the thermal terms, it lies under a neighbouring minimum, and so is no barrier from that side.", "centre": "Si2", "centre's_charge": 1.89, "centre's_neighbours": [{"atoms": "Si2–C5", "group": "CH₃(Si), which leaves", "length_ang": 4.113, "bond_order": 0, "charge": -0.89}, {"atoms": "Si2–O1", "group": "OH", "length_ang": 1.594, "bond_order": 0.87, "charge": -0.91, "hydrogen_bonds_accepted": 0, "angle_from_the_leaving_atom": 70}, {"atoms": "Si2–O3", "group": "OH", "length_ang": 1.6, "bond_order": 0.86, "charge": -0.91, "hydrogen_bonds_accepted": 0, "angle_from_the_leaving_atom": 112}, {"atoms": "Si2–O4", "group": "O", "length_ang": 1.572, "bond_order": 0.97, "charge": -0.97, "hydrogen_bonds_accepted": 2, "angle_from_the_leaving_atom": 111}], "other_changing_bonds": [{"atoms": "O4–H25", "length_ang": 1.206, "bond_order": 0.4}, {"atoms": "O10–H25", "length_ang": 1.197, "bond_order": 0.42}]}, {"point": "intermediate 3", "what": "an intermediate with the bond broken and nothing in its place", "molecules": "H₂PO₄⁻ + SiH₃O₃⁺ + SiCH₆ + 3 H₂O", "free_energy_at_25_C_kJ_per_mol": {"ωB97M-V": 125.8, "PBE0-D3(BJ)": 116.3, "r²SCAN-D4": 103.6, "LC-ωPBE-D3(BJ)": 129.6, "ωB97M-V in C-PCM": 125.4}, "energy_without_thermal_terms_by_ωB97M-V_kJ_per_mol": 64.2, "centre": "Si2", "centre's_charge": 1.9, "centre's_neighbours": [{"atoms": "Si2–C5", "group": "CH₃(Si), which leaves", "length_ang": 4.034, "bond_order": 0, "charge": -0.89}, {"atoms": "Si2–O1", "group": "OH", "length_ang": 1.59, "bond_order": 0.88, "charge": -0.92, "hydrogen_bonds_accepted": 0, "angle_from_the_leaving_atom": 68}, {"atoms": "Si2–O3", "group": "OH", "length_ang": 1.597, "bond_order": 0.86, "charge": -0.91, "hydrogen_bonds_accepted": 0, "angle_from_the_leaving_atom": 115}, {"atoms": "Si2–O4", "group": "OH", "length_ang": 1.583, "bond_order": 0.91, "charge": -0.92, "hydrogen_bonds_accepted": 0, "angle_from_the_leaving_atom": 115}]}, {"point": "saddle 4", "what": "Between the two ends of its descents, Si2–O11 forms.", "unstable_mode_per_cm": "103i", "that_mode_mostly_changes": ["Si2–O11"], "free_energy_at_25_C_kJ_per_mol": {"ωB97M-V": 131.5, "PBE0-D3(BJ)": 129.3, "r²SCAN-D4": 116.4, "LC-ωPBE-D3(BJ)": 139.8, "ωB97M-V in C-PCM": 129.4}, "energy_without_thermal_terms_by_ωB97M-V_kJ_per_mol": 66.9, "centre": "Si2", "centre's_charge": 1.88, "centre's_neighbours": [{"atoms": "Si2–C5", "group": "CH₃(Si), which leaves", "length_ang": 3.772, "bond_order": 0, "charge": -0.88}, {"atoms": "Si2–O1", "group": "OH", "length_ang": 1.604, "bond_order": 0.86, "charge": -0.9, "hydrogen_bonds_accepted": 0, "angle_from_the_leaving_atom": 137}, {"atoms": "Si2–O3", "group": "OH", "length_ang": 1.591, "bond_order": 0.88, "charge": -0.91, "hydrogen_bonds_accepted": 0, "angle_from_the_leaving_atom": 68}, {"atoms": "Si2–O4", "group": "OH", "length_ang": 1.634, "bond_order": 0.76, "charge": -0.9, "hydrogen_bonds_accepted": 0, "angle_from_the_leaving_atom": 105}, {"atoms": "Si2–O11", "group": "O(P)", "length_ang": 2.455, "bond_order": 0.16, "charge": -1.04, "hydrogen_bonds_accepted": 0, "angle_from_the_leaving_atom": 55}]}, {"point": "the products' complex", "molecules": "SiH₅PO₇ + SiCH₆ + 3 H₂O", "free_energy_at_25_C_kJ_per_mol": {"ωB97M-V": -60.9, "PBE0-D3(BJ)": -59.8, "r²SCAN-D4": -68.7, "LC-ωPBE-D3(BJ)": -57.2, "ωB97M-V in C-PCM": -67.4}, "energy_without_thermal_terms_by_ωB97M-V_kJ_per_mol": -123.1, "centre": "Si2", "centre's_charge": 1.96, "centre's_neighbours": [{"atoms": "Si2–C5", "group": "CH₃(Si), which leaves", "length_ang": 4.257, "bond_order": 0, "charge": -0.88}, {"atoms": "Si2–O1", "group": "OH", "length_ang": 1.64, "bond_order": 0.73, "charge": -0.88, "hydrogen_bonds_accepted": 1}, {"atoms": "Si2–O3", "group": "OH", "length_ang": 1.624, "bond_order": 0.78, "charge": -0.9, "hydrogen_bonds_accepted": 0}, {"atoms": "Si2–O4", "group": "OH", "length_ang": 1.613, "bond_order": 0.8, "charge": -0.92, "hydrogen_bonds_accepted": 0}, {"atoms": "Si2–O9", "group": "O(P)", "length_ang": 1.652, "bond_order": 0.66, "charge": -0.98, "hydrogen_bonds_accepted": 0}], "imaginary_modes_counted_as_real_per_cm": ["8i"]}], "barrier": {"at_25_C_kJ_per_mol": {"ωB97M-V": 147.5, "PBE0-D3(BJ)": 136.6, "r²SCAN-D4": 127.8, "LC-ωPBE-D3(BJ)": 148.3, "ωB97M-V in C-PCM": 147.7}, "range_over_the_methods_kJ_per_mol": 20.5, "that_range_as_percent_of_ωB97M-V's_barrier": 14, "by_ωB97M-V_it_runs": "from the separate reactants to intermediate 1", "its_parts_by_ωB97M-V_kJ_per_mol": {"energy_in_a_vacuum": 1.6, "the_continuum": 76.1, "zero_point_energy": 11.3, "thermal_enthalpy": -2.9, "minus_T_times_entropy": 61.4}, "the_same_rise_by_the_structures'_B3LYP-D4_kJ_per_mol": 140.1}, "rates": [{"celsius": 25, "barrier_by_ωB97M-V_kJ_per_mol": 147.5, "log10_of_the_rate_per_second_with_1_mol_per_L_of_etchant": {"ωB97M-V": -13.0, "PBE0-D3(BJ)": -11.1, "r²SCAN-D4": -9.6, "LC-ωPBE-D3(BJ)": -13.2, "ωB97M-V in C-PCM": -13.1}, "log10_of_the_dilute_rate_constant_from_the_separate_reactants_by_ωB97M-V_L_per_mol_s": -13.0}, {"celsius": 80, "barrier_by_ωB97M-V_kJ_per_mol": 158.9, "log10_of_the_rate_per_second_with_1_mol_per_L_of_etchant": {"ωB97M-V": -10.6, "PBE0-D3(BJ)": -9.0, "r²SCAN-D4": -7.7, "LC-ωPBE-D3(BJ)": -10.8, "ωB97M-V in C-PCM": -10.7}}, {"celsius": 160, "barrier_by_ωB97M-V_kJ_per_mol": 175.4, "log10_of_the_rate_per_second_with_1_mol_per_L_of_etchant": {"ωB97M-V": -8.2, "PBE0-D3(BJ)": -6.9, "r²SCAN-D4": -5.8, "LC-ωPBE-D3(BJ)": -8.3, "ωB97M-V in C-PCM": -8.2}}], "another_path": {"mechanism": "direct: no adduct of the new group was found to lie on the path", "points": ["the reactants' complex", "saddle 1", "intermediate 1", {"point": "saddle 5", "what": "Between the two ends of its descents, Si2–O9 forms and Si2–C5 breaks.", "unstable_mode_per_cm": "97i", "that_mode_mostly_changes": ["Si2–O9", "Si2–C5"], "free_energy_at_25_C_kJ_per_mol": {"ωB97M-V": 154.0, "PBE0-D3(BJ)": 151.5, "r²SCAN-D4": 137.6, "LC-ωPBE-D3(BJ)": 160.3, "ωB97M-V in C-PCM": 156.9}, "energy_without_thermal_terms_by_ωB97M-V_kJ_per_mol": 93.7, "centre": "Si2", "centre's_charge": 1.94, "centre's_neighbours": [{"atoms": "Si2–C5", "group": "CH₃(Si), which leaves", "length_ang": 2.259, "bond_order": 0.23, "charge": -0.96}, {"atoms": "Si2–O1", "group": "OH", "length_ang": 1.597, "bond_order": 0.86, "charge": -0.91, "hydrogen_bonds_accepted": 0, "angle_from_the_leaving_atom": 99}, {"atoms": "Si2–O3", "group": "OH", "length_ang": 1.593, "bond_order": 0.88, "charge": -0.92, "hydrogen_bonds_accepted": 0, "angle_from_the_leaving_atom": 96}, {"atoms": "Si2–O4", "group": "OH", "length_ang": 1.599, "bond_order": 0.86, "charge": -0.92, "hydrogen_bonds_accepted": 0, "angle_from_the_leaving_atom": 97}, {"atoms": "Si2–O9", "group": "O(P)", "length_ang": 2.919, "bond_order": 0.07, "charge": -1.05, "hydrogen_bonds_accepted": 1, "angle_from_the_leaving_atom": 177}]}, "the products' complex"], "barrier_at_25_C_kJ_per_mol": {"ωB97M-V": 154.0, "PBE0-D3(BJ)": 151.5, "r²SCAN-D4": 137.6, "LC-ωPBE-D3(BJ)": 160.3, "ωB97M-V in C-PCM": 156.9}}, "net_reaction": {"about": "That bond's reaction with the neutral reagent, between separate molecules in the continuum with no explicit water, each at 1 mol/L but for water, which is pure. Against eight measured equilibria, ωB97M-V's net reactions are 28 kJ/mol (109%) too favourable for the four in which HF replaces a borate's OH, and 6 (47%) off on average for the rest.", "smiles": "O=P(O)(O)O + O[Si](O)(O)C[SiH3] >> C[SiH3] + O=P(O)(O)O[Si](O)(O)O", "free_energy_at_25_C_kJ_per_mol": {"ωB97M-V": -88.3, "PBE0-D3(BJ)": -83.2, "r²SCAN-D4": -92.0, "LC-ωPBE-D3(BJ)": -83.9, "CCSD(T)": -90.3, "ωB97M-V in C-PCM": -96.1}, "energy_without_thermal_terms_by_ωB97M-V_kJ_per_mol": -94.1}, "other_saddles_or_held_points": {"about": "These are the structures' own B3LYP-D4 energies, with no thermal terms, above the reactants' complex. None is on the paths above.", "list": [{"between": ["the reactants' complex", "an adduct"], "is_a_saddle": true, "energy_kJ_per_mol": 76.3, "changing_bonds_ang": ["Si–O 2.23"]}]}, "starts_in_the_search": 8231, "series": ["Si–CH₂SiH₃, with OH or F on the centre, in which what changes is the number of F groups on the centre", "Si(OH)₃ bound to a bridging C, in which what changes is the group that leaves", "Si(OH)–CH₂SiH₃, with OH or CH₂SiH₃ on the centre, in which what changes is the number of CH₂SiH₃ groups on the centre", "Si(OH)₃ bound to SiH₃ through a bridge, in which what changes is the bridge", "Si(OH)₃–CH₂SiH₃ with each etchant"], "structures_ang": {"the separate cluster": ["O -1.089 -1.054 -1.231", "Si 0.405 -0.538 -0.759", "O 1.176 -1.625 0.206", "O 1.382 -0.367 -2.080", "C 0.154 1.007 0.211", "Si -0.851 0.900 1.792", "H -1.162 -1.797 -1.848", "H 1.518 -2.446 -0.178", "H 1.048 0.132 -2.840", "H -0.332 1.747 -0.449", "H 1.149 1.413 0.467", "H -0.219 -0.029 2.763", "H -0.950 2.239 2.430", "H -2.228 0.418 1.516"], "the reactants' complex": ["O -1.276 -0.273 1.327", "Si -1.601 -0.522 -0.274", "O -3.075 0.149 -0.555", "O -0.403 0.200 -1.160", "C -1.664 -2.292 -0.776", "Si -1.808 -2.677 -2.607", "O 0.649 2.476 0.096", "P 2.145 2.556 0.605", "O 2.957 1.735 -0.460", "O 2.192 1.801 1.987", "O 2.681 3.927 0.742", "O 1.372 -0.693 1.844", "O 2.128 -0.741 -0.782", "O -1.250 2.463 1.826", "H -0.352 -0.484 1.616", "H -3.240 1.064 -0.280", "H -0.049 1.056 -0.831", "H -2.511 -2.770 -0.253", "H -0.745 -2.779 -0.404", "H -3.012 -2.036 -3.196", "H -0.613 -2.190 -3.343", "H -1.914 -4.144 -2.819", "H -0.075 2.569 0.815", "H 2.679 0.776 -0.609", "H 1.876 0.843 1.985", "H 1.754 -0.950 0.971", "H 1.703 -1.332 2.494", "H 1.219 -0.590 -1.131", "H 2.576 -1.343 -1.397", "H -0.984 2.718 2.723", "H -1.359 1.484 1.847"], "saddle 1": ["O -1.337 -3.667 1.572", "Si -0.513 -2.414 0.926", "O 0.638 -2.962 -0.068", "O -0.029 -1.569 2.217", "C -1.807 -1.399 -0.103", "Si -2.533 -0.001 -1.226", "O 1.458 1.182 -2.349", "P 1.498 0.146 -1.168", "O 0.232 0.257 -0.300", "O 2.697 0.651 -0.258", "O 1.724 -1.226 -1.725", "O 0.985 3.599 -1.498", "O -0.053 2.722 0.878", "O 2.121 0.114 2.290", "H -1.717 -4.339 0.986", "H 1.083 -2.355 -0.732", "H 0.737 -0.944 2.185", "H -2.548 -1.312 0.712", "H -2.064 -2.235 -0.779", "H -3.930 -0.411 -1.487", "H -1.765 0.056 -2.484", "H -2.497 1.279 -0.494", "H 1.275 2.142 -2.064", "H -0.762 -0.616 -0.228", "H 2.564 0.449 0.713", "H 0.552 3.409 -0.626", "H 0.313 4.060 -2.025", "H -0.993 2.918 1.014", "H -0.031 1.793 0.549", "H 1.870 0.937 2.742", "H 2.833 -0.267 2.832"], "intermediate 1": ["O -0.283 -2.328 -0.482", "Si -1.295 -1.776 0.627", "O -0.722 -1.130 1.979", "O -2.339 -2.974 0.941", "C -2.381 -0.323 -0.277", "Si -3.030 1.246 -1.238", "O 1.197 1.044 -2.998", "P 1.342 0.678 -1.446", "O 0.142 1.165 -0.671", "O 2.642 1.480 -1.021", "O 1.592 -0.812 -1.395", "O 3.146 1.006 1.505", "O 0.396 1.244 1.972", "O 3.064 -1.659 0.795", "H 0.453 -1.742 -0.860", "H -0.294 -0.220 2.030", "H -2.945 -2.904 1.695", "H -2.974 -0.179 0.639", "H -2.745 -1.070 -0.999", "H -4.492 1.069 -1.354", "H -2.375 1.247 -2.558", "H -2.687 2.426 -0.425", "H 0.933 1.964 -3.170", "H -1.358 0.135 -0.384", "H 2.882 1.358 -0.040", "H 3.207 0.026 1.391", "H 2.243 1.150 1.864", "H -0.089 1.955 2.418", "H 0.276 1.385 0.993", "H 3.909 -2.035 0.506", "H 2.587 -1.425 -0.036"], "saddle 2": ["O -2.374 -2.703 0.253", "Si -0.888 -2.196 0.139", "O -0.232 -1.816 1.533", "O -0.047 -2.282 -1.169", "C -1.561 0.576 -0.310", "Si -1.769 2.425 -0.568", "O 2.255 0.957 -0.920", "P 2.590 -0.389 -0.185", "O 1.946 -0.493 1.171", "O 4.162 -0.414 0.074", "O 2.240 -1.510 -1.162", "O 2.042 3.115 0.467", "O -3.756 -3.484 -1.749", "O 0.995 1.701 2.517", "H -2.933 -3.019 -0.548", "H 0.661 -1.328 1.475", "H 1.080 -1.906 -1.190", "H -2.206 0.252 0.521", "H -1.835 0.051 -1.238", "H -3.173 2.741 -0.937", "H -0.876 2.892 -1.658", "H -1.430 3.159 0.676", "H 2.224 1.813 -0.361", "H -0.501 0.408 -0.066", "H 4.714 -0.309 -0.721", "H 1.675 2.742 1.311", "H 2.896 3.508 0.704", "H -4.248 -4.299 -1.556", "H -4.435 -2.832 -1.990", "H 1.347 0.876 2.106", "H 1.436 1.764 3.378"], "intermediate 2": ["O 1.347 2.165 -1.186", "Si 0.670 0.797 -1.664", "O -0.226 1.031 -2.976", "O 1.290 -0.606 -1.381", "C -1.426 2.099 1.737", "Si -1.861 1.395 0.085", "O 1.321 -2.397 3.055", "P 1.052 -1.267 1.973", "O 1.266 0.049 2.622", "O 2.005 -1.605 0.788", "O -0.428 -1.426 1.464", "O -1.859 -1.045 -3.279", "O -0.734 -2.368 -0.978", "O 2.384 2.103 1.198", "H 1.808 2.163 -0.280", "H -0.826 0.264 -3.223", "H -0.558 -3.315 -1.094", "H -1.204 1.301 2.459", "H -2.281 2.690 2.107", "H -2.175 2.405 -0.946", "H -0.600 0.683 -0.450", "H -2.844 0.293 0.083", "H 1.193 -3.310 2.744", "H -0.552 2.763 1.654", "H 1.761 -1.154 -0.129", "H -1.633 -1.634 -2.527", "H -1.732 -1.588 -4.072", "H 0.086 -1.899 -1.277", "H -0.575 -1.881 0.573", "H 3.340 1.941 1.204", "H 1.990 1.355 1.716"], "saddle 3": ["O 1.348 2.130 -1.090", "Si 0.680 0.793 -1.642", "O -0.143 1.035 -2.993", "O 1.316 -0.625 -1.405", "C -1.364 2.075 1.689", "Si -1.867 1.323 0.080", "O 1.357 -2.617 2.779", "P 1.112 -1.308 1.894", "O 1.316 -0.061 2.686", "O 2.039 -1.534 0.697", "O -0.394 -1.353 1.401", "O -1.826 -0.973 -3.354", "O -0.802 -2.404 -1.042", "O 2.342 2.058 1.296", "H 1.788 2.114 -0.168", "H -0.764 0.288 -3.260", "H -0.712 -3.364 -1.149", "H -1.068 1.302 2.411", "H -2.221 2.638 2.095", "H -2.232 2.298 -0.967", "H -0.619 0.612 -0.507", "H -2.821 0.199 0.140", "H 0.947 -2.587 3.661", "H -0.526 2.773 1.542", "H 1.716 -1.057 -0.352", "H -1.645 -1.592 -2.614", "H -1.705 -1.500 -4.160", "H 0.049 -2.020 -1.348", "H -0.578 -1.870 0.564", "H 3.303 1.932 1.305", "H 1.974 1.293 1.811"], "intermediate 3": ["O 1.219 2.292 -1.004", "Si 0.654 0.935 -1.610", "O -0.152 1.132 -2.976", "O 1.446 -0.428 -1.475", "C -1.349 2.081 1.698", "Si -1.877 1.270 0.129", "O 1.310 -2.426 2.945", "P 1.177 -1.234 1.874", "O 1.435 0.029 2.632", "O 2.051 -1.543 0.679", "O -0.350 -1.238 1.408", "O -1.562 -1.055 -3.314", "O -0.988 -2.467 -0.912", "O 2.331 2.190 1.303", "H 1.703 2.272 -0.098", "H -0.690 0.322 -3.252", "H -1.689 -3.121 -0.758", "H -0.992 1.341 2.427", "H -2.219 2.612 2.120", "H -2.310 2.205 -0.929", "H -0.616 0.594 -0.509", "H -2.771 0.102 0.231", "H 1.213 -3.314 2.561", "H -0.554 2.816 1.503", "H 1.732 -0.880 -0.580", "H -1.400 -1.584 -2.499", "H -1.288 -1.628 -4.047", "H -0.214 -2.994 -1.173", "H -0.552 -1.758 0.582", "H 3.294 2.094 1.250", "H 2.011 1.383 1.796"], "saddle 4": ["O -2.235 1.472 -0.688", "Si -0.711 1.743 -1.106", "O 0.487 2.126 -0.131", "O -0.708 2.942 -2.217", "C 2.377 -0.297 -1.835", "Si 0.789 -0.444 -2.766", "O -1.900 -2.531 -0.509", "P -1.334 -1.372 0.444", "O -2.555 -0.614 0.908", "O -0.661 -2.157 1.646", "O -0.307 -0.526 -0.259", "O -1.831 0.955 3.062", "O 0.792 1.226 2.260", "O 1.828 -1.390 2.139", "H -2.465 0.727 -0.058", "H 0.616 1.696 0.785", "H -1.388 2.937 -2.909", "H 2.718 0.749 -1.824", "H 3.136 -0.899 -2.363", "H 0.922 0.032 -4.165", "H 0.049 -1.714 -2.722", "H -0.249 0.633 -2.311", "H -1.212 -3.099 -0.897", "H 2.279 -0.660 -0.804", "H 0.287 -1.896 1.836", "H -2.286 1.808 3.002", "H -2.188 0.418 2.314", "H -0.131 1.120 2.600", "H 1.180 0.325 2.266", "H 2.435 -1.525 1.393", "H 2.267 -1.786 2.909"], "the products' complex": ["O -0.231 2.102 0.463", "Si 1.210 1.321 0.496", "O 2.448 2.327 0.801", "O 1.594 0.554 -0.870", "C -1.966 0.154 -2.088", "Si -0.960 1.190 -3.273", "O -0.729 -1.413 1.065", "P 0.179 -0.970 2.270", "O 1.038 0.251 1.743", "O -0.808 -0.402 3.330", "O 1.056 -2.029 2.818", "O -2.099 1.642 2.462", "O 2.442 -3.318 0.757", "O 0.822 -2.032 -0.949", "H -0.413 2.757 -0.229", "H 2.340 3.036 1.453", "H 1.312 -0.386 -1.012", "H -2.823 0.730 -1.705", "H -2.353 -0.746 -2.595", "H 0.206 0.437 -3.804", "H -1.790 1.611 -4.436", "H -0.454 2.426 -2.616", "H -0.233 -1.734 0.244", "H -1.356 -0.167 -1.232", "H -1.370 0.402 3.017", "H -1.538 1.898 1.694", "H -2.957 1.394 2.083", "H 2.038 -2.900 1.553", "H 3.364 -3.017 0.754", "H 0.536 -2.530 -1.730", "H 1.494 -2.587 -0.464"], "saddle 5": ["O -1.552 0.663 0.239", "Si -0.692 -0.439 1.012", "O -0.518 -0.235 2.582", "O 0.400 -1.265 0.186", "C -2.239 -2.077 1.157", "Si -3.531 -3.458 1.444", "O 3.676 1.289 -0.192", "P 2.109 1.465 -0.508", "O 1.434 1.554 0.827", "O 1.640 0.347 -1.421", "O 1.976 2.851 -1.264", "O 1.523 2.773 -3.852", "O -0.924 0.890 -2.298", "O 1.829 0.617 3.264", "H -1.400 0.780 -0.755", "H 0.393 0.040 2.944", "H 1.835 2.793 -2.260", "H -1.344 -2.521 1.621", "H -2.209 -1.984 0.062", "H -3.050 -4.684 0.769", "H -4.817 -3.011 0.864", "H -3.660 -3.677 2.901", "H 4.234 1.183 -0.982", "H -2.703 -1.235 1.694", "H 0.924 -0.744 -0.510", "H 0.896 2.055 -4.041", "H 2.310 2.558 -4.379", "H -0.990 1.811 -2.593", "H 0.043 0.729 -2.171", "H 1.905 1.013 2.354", "H 2.500 -0.082 3.304"]}, "run_times": ["search by a learned potential (OrbMol-v2) plus a model of solvation (31 atoms): 1,396 s on 32 vCPUs (Intel Xeon).", "convergence of saddles, with the descents to their ends, by B3LYP-D4 in C-PCM water, in PySCF, 8 runs (31 atoms): 110 to 1,202 s each on 16 vCPUs (AMD EPYC, Intel Xeon).", "relaxation of the lowest candidates by B3LYP-D4 in C-PCM water, in PySCF, 5 runs (31 atoms): 567 to 649 s each on 16 vCPUs (AMD EPYC, Intel Xeon).", "vibrations by B3LYP-D4 in C-PCM water, in PySCF, 10 runs (31 atoms): 812 to 1,333 s each on 32 vCPUs (AMD EPYC).", "search by a learned potential (OrbMol-v2) plus a model of solvation, 3 runs (14 to 17 atoms): 36 to 428 s each on 16 vCPUs (AMD EPYC, Intel Xeon).", "relaxation of the lowest candidates by B3LYP-D4 in C-PCM water, in PySCF, 4 runs (8 to 17 atoms): 22 to 429 s each on 4 vCPUs (AMD EPYC, Intel Xeon).", "vibrations by B3LYP-D4 in C-PCM water, in PySCF, 3 runs (8 to 14 atoms): 47 to 440 s each on 4 vCPUs (AMD EPYC, Intel Xeon).", "vibrations by B3LYP-D4 in C-PCM water, in PySCF, 2 runs (14 to 17 atoms): 196 to 212 s each on 16 vCPUs (AMD EPYC).", "search by a learned potential (OrbMol-v2) plus a model of solvation, 2 runs (8 atoms): 21 to 161 s each on 4 vCPUs (AMD EPYC, Intel Xeon).", "relaxation of the lowest candidates by B3LYP-D4 in C-PCM water, in PySCF (14 atoms): 173 s on 8 vCPUs (Intel Xeon).", "def2-TZVPD single points in PySCF, in four functionals in SMD water, and in ωB97M-V also in C-PCM and a vacuum, 10 runs (31 atoms): 734 to 1,013 s each on 8 vCPUs (AMD EPYC, Intel Xeon).", "def2-TZVPD single points in PySCF, in four functionals in SMD water, and in ωB97M-V also in C-PCM and a vacuum, 5 runs (8 to 17 atoms): 48 to 249 s each on 4 vCPUs (AMD EPYC)."]}